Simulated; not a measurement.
{"formula": "MgAl(HPO4)(PO4)·2H2O", "space_group": "P2_1", "property": "elastic stiffness", "method": {"name": "r²SCAN, from the stresses under strains of about 1% with the atoms relaxed, at 0 K", "program": "dft", "known_error": "In our tests of r²SCAN on semiconductors and insulators without moments, the bulk modulus was typically 6% from the measured one (167 crystals), and the shear modulus 4%, mostly too high (57)."}, "notes": ["The constants are the independent ones, in Voigt's notation, with x along a and y in the plane of a and b.", "The first three moduli are a polycrystal's, as Hill's means of Reuss's and Voigt's bounds, and they give the sound speeds and the Debye temperature. The hydrostatic bulk modulus is a single crystal's, in the limit of zero pressure. The minimum conductivity is Cahill's estimate of what vibrations alone would carry in the same solid fully disordered, at high temperature, and isn't the crystal's.", "An elastically stable crystal can still have unstable vibrations.", "The remaining notes are on the crystal's structure and ground state.", "The gap in r²SCAN is typically 20 to 30% too narrow, by our tests."], "structure": {"cell": {"a": 4.986, "b": 7.767, "c": 9.933, "beta": 102.92}, "sites": [["Mg", "2a", 0.0132, -0.0058, 0.3484], ["Al", "2a", 0.2249, 0.5403, 0.1265], ["H", "2a", 0.249, 0.1447, 0.1678], ["H", "2a", 0.25, 0.7367, 0.8297], ["H", "2a", 0.2484, 0.8252, 0.6893], ["H", "2a", 0.2847, 0.2741, 0.4934], ["H", "2a", 0.4143, 0.9739, 0.2054], ["P", "2a", 0.3087, 0.2571, 0.9201], ["P", "2a", 0.3614, 0.6092, 0.4353], ["O", "2a", 0.1129, 0.1029, 0.8838], ["O", "2a", 0.1583, 0.7379, 0.7327], ["O", "2a", 0.2106, 0.7767, 0.4128], ["O", "2a", 0.2337, 0.0281, 0.1996], ["O", "2a", 0.238, 0.4775, 0.5165], ["O", "2a", 0.252, 0.3377, 0.054], ["O", "2a", 0.2853, 0.3826, 0.8035], ["O", "2a", 0.3297, 0.149, 0.4823], ["O", "2a", 0.3942, 0.6851, 0.0372], ["O", "2a", 0.3983, 0.5234, 0.2989]], "relaxed_in": "r²SCAN", "starting_structure": "a calculated one from the Materials Cloud three-dimensional crystals database, as copied in the data set Massive Atomic Diversity"}, "values": {"bulk_modulus_GPa": 43.6, "shear_modulus_GPa": 32.7, "young_modulus_GPa": 78.5, "poisson_ratio": 0.2, "elastically_stable": true, "elastic_constants_GPa": {"C11": 85.1, "C12": 22.1, "C13": 15.9, "C22": 85.2, "C23": 30.8, "C33": 94.6, "C44": 36.7, "C55": 31.3, "C66": 33.2, "C15": -9.2, "C25": -2.4, "C35": -12.0, "C46": -1.8}, "density_g_per_cm3": 2.46, "hydrostatic_bulk_modulus_GPa": 42.4, "bulk_modulus_bounds_GPa": [42.4, 44.7], "shear_modulus_bounds_GPa": [32.1, 33.3], "universal_anisotropy_index": 0.24, "bulk_over_shear_modulus": 1.33, "young_moduli_along_x_y_z_GPa": [76.7, 71.4, 79.2], "linear_compressibilities_along_x_y_z_per_TPa": [9.24, 6.77, 7.59], "longitudinal_sound_speed_km_per_s": 5.95, "transverse_sound_speed_km_per_s": 3.64, "mean_sound_speed_km_per_s": 4.02, "debye_temperature_K": 558, "minimum_lattice_thermal_conductivity_W_per_m_K": 1.6}, "ground_state": {"method": "r²SCAN", "program": "dft", "energy_above_hull_meV_per_atom": 8, "magnetic_order": "none"}, "run_times": {"this_property": ["r²SCAN relaxation in a fixed cell for the elastic constants, 5 runs (38 atoms, 48 k-points): from 97 s to 5.3 min (both of those: 8 steps) on 4 vCPUs, summing to 15 min.", "r²SCAN relaxation in a fixed cell for the elastic constants, 3 runs (38 atoms, 48 k-points): from 4 s (2 steps) to 6 s (8 steps) on one H100 GPU, summing to 14 s.", "r²SCAN relaxation in a fixed cell for the elastic constants (38 atoms, 48 k-points, 8 steps): 31 s on 16 vCPUs (AMD EPYC).", "Together these used 68 vCPU-minutes and 14 s of an H100."]}}